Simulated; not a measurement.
{"material": "amorphous Y₀.₆Ho₀.₄O₁.₅ on 4H-SiC", "family": "amorphous insulators on GaN and silicon carbide", "design": {"channel": "4H-SiC", "host": "Y", "guest": "Ho", "share": 0.4, "nitrogen": 0}, "what": "one periodic stack of amorphous Y₀.₆Ho₀.₄O₁.₅ and 4H-SiC(0001), with two interfaces", "formula": "Ho15Y23C120H24O69Si120", "method": "Quenched from the melt with the learned potential PET-MAD, and partly relaxed in r²SCAN (our DFT code) with the channel's inner planes held. The barriers use this stack's line-up, HSE06 edges for the channel, and dielectric-dependent PBE0 edges for the vibrating glass. The channel is two mirrored halves, whose backs are capped with hydrogen and face each other across a gap.", "check_against_measurements": {"summary": "Barriers for holes were compared with 18 photoemission values from three groups, mostly of simple oxides on GaN. A change of insulator within one group's values was 0.63 eV off, against 1.03 eV for predicting no change, but among the metal oxides alone it was hardly better than predicting no change. Barriers for electrons failed the same check (1.6 eV off, no better than no change), and oxynitrides, the interface's own dipole and the other properties are unchecked.", "properties": {"barrier for holes": {"bar": "missed, with an error in a change of 0.63 eV, where 0.5 was allowed and predicting no change gives 1.03", "least_change_taken_as_resolved": "0.65 eV"}}, "failed": {"barrier for electrons": "an error in a change of 1.63 eV, against a bar of 0.50 and 1.60 for predicting no change"}}, "known_limit": "Against 12 measured cases on GaN and SiC, ten of this method's conduction edges were within about 0.8 eV, as often high as low. MgO's was about 3 eV too low, and that of an oxide of Al and Ti 1.5 eV too high. So a change in the barrier for electrons between insulators was no better than predicting none. Where our DFT code holds a lanthanide's 4f shell in the core, it uses pslibrary's PAW files with an added f projector. That projector was set by agreement with VASP, so a repeat in VASP isn't wholly independent.", "caveats": ["The learned potential treated Ho as Y. DFT has Ho with its 4f shell in the core, so the edges leave out any 4f levels.", "By our own rule, a cell is partly crystallised if its cations' strongest Bragg peak is over half a perfect crystal's. Glassy ones have 0.15 to 0.4 of it, and some lie between.", "The hybrid's gaps of these glasses can miss those of real films by about 2 eV either way. Silica's is 9.9 eV against a measured 8.9 (Afanas'ev and Stesmans, 2000), and MgO's barriers on GaN are 2.3 eV for holes and 0.1 for electrons, against a measured 1.2 and 2.8 (Supardan and colleagues, 2019)."], "quench_ps": 13.8, "partly_crystallised": false, "strongest_bragg_peak_of_the_cations": 0.219, "barriers_ev": {"electrons": -0.377, "holes": 2.841}, "r2scan_gap_at_one_k_point_ev": 1.537, "largest_force_left_ev_angstrom": 0.034, "structure_from_learned_potential": {"lattice_angstrom": [[9.228, 5.328, 0.0], [-9.228, 5.328, 0.0], [0.0, 0.0, 47.74]], "sites_fractional": [["Si", 0.9971, 0.5002, 0.5743], ["Si", 0.1661, 0.8359, 0.5733], ["Si", 0.0001, 0.0041, 0.5735], ["Si", 0.1666, 0.337, 0.5754], ["Si", 0.3327, 0.6711, 0.5734], ["Si", 0.3331, 0.1715, 0.5752], ["Si", 0.5026, 0.5062, 0.5743], ["Si", 0.6685, 0.8375, 0.5739], ["Si", 0.4992, 0.0023, 0.5755], ["Si", 0.6678, 0.3377, 0.5736], ["Si", 0.8362, 0.6732, 0.5741], ["Si", 0.8318, 0.1681, 0.574], ["C", 0.165, 0.6683, 0.5607], ["C", 0.3339, 0.0044, 0.5617], ["C", 0.1677, 0.1708, 0.5613], ["C", 0.3342, 0.5033, 0.5614], ["C", 0.5009, 0.8373, 0.5611], ["C", 0.4998, 0.337, 0.5617], ["C", 0.6678, 0.6704, 0.5609], ["C", 0.8337, 0.0029, 0.5605], ["C", 0.6655, 0.1693, 0.5612], ["C", 0.8329, 0.5037, 0.5608], ["C", 0.0013, 0.838, 0.5605], ["C", 0.9997, 0.3346, 0.5614], ["Si", 0.1662, 0.6667, 0.5213], ["Si", 0.3336, 0.001, 0.5218], ["Si", 0.1669, 0.1674, 0.5216], ["Si", 0.3334, 0.5004, 0.5216], ["Si", 0.5002, 0.8343, 0.5215], ["Si", 0.4997, 0.3338, 0.5216], ["Si", 0.6666, 0.6671, 0.5214], ["Si", 0.8333, 0.0005, 0.5212], ["Si", 0.6663, 0.1669, 0.5216], ["Si", 0.8333, 0.5006, 0.5214], ["Si", 0.0001, 0.834, 0.5212], ["Si", 0.0001, 0.3334, 0.5217], ["C", 0.1667, 0.5, 0.5082], ["C", 0.3333, 0.8333, 0.5082], ["C", 0.1667, 1.0, 0.5082], ["C", 0.3333, 0.3333, 0.5082], ["C", 0.5, 0.6667, 0.5082], ["C", 0.5, 0.1667, 0.5082], ["C", 0.6667, 0.5, 0.5082], ["C", 0.8333, 0.8333, 0.5082], ["C", 0.6667, 1.0, 0.5082], ["C", 0.8333, 0.3333, 0.5082], ["C", 0.0, 0.6667, 0.5082], ["C", 0.0, 0.1667, 0.5082], ["Si", 0.1667, 0.5, 0.4685], ["Si", 0.3333, 0.8333, 0.4685], ["Si", 0.1667, 1.0, 0.4685], ["Si", 0.3333, 0.3333, 0.4685], ["Si", 0.5, 0.6667, 0.4685], ["Si", 0.5, 0.1667, 0.4685], ["Si", 0.6667, 0.5, 0.4685], ["Si", 0.8333, 0.8333, 0.4685], ["Si", 0.6667, 1.0, 0.4685], ["Si", 0.8333, 0.3333, 0.4685], ["Si", 0.0, 0.6667, 0.4685], ["Si", 0.0, 0.1667, 0.4685], ["C", 0.1667, 0.6667, 0.4553], ["C", 0.3333, 0.0, 0.4553], ["C", 0.1667, 0.1667, 0.4553], ["C", 0.3333, 0.5, 0.4553], ["C", 0.5, 0.8333, 0.4553], ["C", 0.5, 0.3333, 0.4553], ["C", 0.6667, 0.6667, 0.4553], ["C", 0.8333, 0.0, 0.4553], ["C", 0.6667, 0.1667, 0.4553], ["C", 0.8333, 0.5, 0.4553], ["C", 0.0, 0.8333, 0.4553], ["C", 0.0, 0.3333, 0.4553], ["Si", 0.1667, 0.6667, 0.4158], ["Si", 0.3333, 0.0, 0.4158], ["Si", 0.1667, 0.1667, 0.4158], ["Si", 0.3333, 0.5, 0.4158], ["Si", 0.5, 0.8333, 0.4158], ["Si", 0.5, 0.3333, 0.4158], ["Si", 0.6667, 0.6667, 0.4158], ["Si", 0.8333, 0.0, 0.4158], ["Si", 0.6667, 0.1667, 0.4158], ["Si", 0.8333, 0.5, 0.4158], ["Si", 0.0, 0.8333, 0.4158], ["Si", 0.0, 0.3333, 0.4158], ["C", 1.0, 0.5, 0.4027], ["C", 0.1667, 0.8333, 0.4027], ["C", 0.0, 0.0, 0.4027], ["C", 0.1667, 0.3333, 0.4027], ["C", 0.3333, 0.6667, 0.4027], ["C", 0.3333, 0.1667, 0.4027], ["C", 0.5, 0.5, 0.4027], ["C", 0.6667, 0.8333, 0.4027], ["C", 0.5, 1.0, 0.4027], ["C", 0.6667, 0.3333, 0.4027], ["C", 0.8333, 0.6667, 0.4027], ["C", 0.8333, 0.1667, 0.4027], ["Si", 1.0, 0.5, 0.3631], ["Si", 0.1667, 0.8333, 0.3631], ["Si", 0.0, 0.0, 0.3631], ["Si", 0.1667, 0.3333, 0.3631], ["Si", 0.3333, 0.6667, 0.3631], ["Si", 0.3333, 0.1667, 0.3631], ["Si", 0.5, 0.5, 0.3631], ["Si", 0.6667, 0.8333, 0.3631], ["Si", 0.5, 1.0, 0.3631], ["Si", 0.6667, 0.3333, 0.3631], ["Si", 0.8333, 0.6667, 0.3631], ["Si", 0.8333, 0.1667, 0.3631], ["C", 0.1667, 0.6667, 0.3499], ["C", 0.3333, 0.0, 0.3499], ["C", 0.1667, 0.1667, 0.3499], ["C", 0.3333, 0.5, 0.3499], ["C", 0.5, 0.8333, 0.3499], ["C", 0.5, 0.3333, 0.3499], ["C", 0.6667, 0.6667, 0.3499], ["C", 0.8333, 0.0, 0.3499], ["C", 0.6667, 0.1667, 0.3499], ["C", 0.8333, 0.5, 0.3499], ["C", 0.0, 0.8333, 0.3499], ["C", 0.0, 0.3333, 0.3499], ["H", 0.1667, 0.6667, 0.3274], ["H", 0.3333, 0.0, 0.3274], ["H", 0.1667, 0.1667, 0.3274], ["H", 0.3333, 0.5, 0.3274], ["H", 0.5, 0.8333, 0.3274], ["H", 0.5, 0.3333, 0.3274], ["H", 0.6667, 0.6667, 0.3274], ["H", 0.8333, 0.0, 0.3274], ["H", 0.6667, 0.1667, 0.3274], ["H", 0.8333, 0.5, 0.3274], ["H", 0.0, 0.8333, 0.3274], ["H", 0.0, 0.3333, 0.3274], ["Si", 0.9999, 0.5037, 0.9995], ["Si", 0.1722, 0.8376, 0.0002], ["Si", 0.0007, 0.0026, 0.0075], ["Si", 0.1687, 0.3411, 0.999], ["Si", 0.3331, 0.6686, 0.9965], ["Si", 0.3347, 0.1704, 0.9995], ["Si", 0.5017, 0.502, 0.999], ["Si", 0.6629, 0.8346, 0.9995], ["Si", 0.5037, 0.0033, 0.9999], ["Si", 0.6677, 0.335, 0.9999], ["Si", 0.8329, 0.6688, 0.9996], ["Si", 0.8366, 0.1723, 0.9987], ["C", 0.1669, 0.6691, 0.0128], ["C", 0.3364, 0.0048, 0.0131], ["C", 0.1674, 0.171, 0.013], ["C", 0.3355, 0.5027, 0.0125], ["C", 0.4994, 0.8352, 0.0129], ["C", 0.5, 0.3351, 0.0131], ["C", 0.6675, 0.6699, 0.0127], ["C", 0.8329, 0.0025, 0.0127], ["C", 0.6704, 0.169, 0.0132], ["C", 0.8338, 0.5038, 0.0132], ["C", 0.0017, 0.8352, 0.0133], ["C", 0.001, 0.3367, 0.0127], ["Si", 0.1674, 0.6669, 0.0521], ["Si", 0.3347, 0.0008, 0.0525], ["Si", 0.1678, 0.1684, 0.0533], ["Si", 0.3338, 0.5012, 0.0519], ["Si", 0.499, 0.8327, 0.0522], ["Si", 0.5001, 0.3337, 0.0524], ["Si", 0.6659, 0.6664, 0.0523], ["Si", 0.8323, 0.0005, 0.0532], ["Si", 0.6675, 0.1672, 0.0525], ["Si", 0.8332, 0.5005, 0.0525], ["Si", 0.0001, 0.8325, 0.0535], ["Si", 0.0002, 0.3346, 0.0523], ["C", 0.1667, 0.5, 0.0658], ["C", 0.3333, 0.8333, 0.0658], ["C", 0.1667, 1.0, 0.0658], ["C", 0.3333, 0.3333, 0.0658], ["C", 0.5, 0.6667, 0.0658], ["C", 0.5, 0.1667, 0.0658], ["C", 0.6667, 0.5, 0.0658], ["C", 0.8333, 0.8333, 0.0658], ["C", 0.6667, 1.0, 0.0658], ["C", 0.8333, 0.3333, 0.0658], ["C", 0.0, 0.6667, 0.0658], ["C", 0.0, 0.1667, 0.0658], ["Si", 0.1667, 0.5, 0.1055], ["Si", 0.3333, 0.8333, 0.1055], ["Si", 0.1667, 1.0, 0.1055], ["Si", 0.3333, 0.3333, 0.1055], ["Si", 0.5, 0.6667, 0.1055], ["Si", 0.5, 0.1667, 0.1055], ["Si", 0.6667, 0.5, 0.1055], ["Si", 0.8333, 0.8333, 0.1055], ["Si", 0.6667, 1.0, 0.1055], ["Si", 0.8333, 0.3333, 0.1055], ["Si", 0.0, 0.6667, 0.1055], ["Si", 0.0, 0.1667, 0.1055], ["C", 0.1667, 0.6667, 0.1187], ["C", 0.3333, 0.0, 0.1187], ["C", 0.1667, 0.1667, 0.1187], ["C", 0.3333, 0.5, 0.1187], ["C", 0.5, 0.8333, 0.1187], ["C", 0.5, 0.3333, 0.1187], ["C", 0.6667, 0.6667, 0.1187], ["C", 0.8333, 0.0, 0.1187], ["C", 0.6667, 0.1667, 0.1187], ["C", 0.8333, 0.5, 0.1187], ["C", 0.0, 0.8333, 0.1187], ["C", 0.0, 0.3333, 0.1187], ["Si", 0.1667, 0.6667, 0.1582], ["Si", 0.3333, 0.0, 0.1582], ["Si", 0.1667, 0.1667, 0.1582], ["Si", 0.3333, 0.5, 0.1582], ["Si", 0.5, 0.8333, 0.1582], ["Si", 0.5, 0.3333, 0.1582], ["Si", 0.6667, 0.6667, 0.1582], ["Si", 0.8333, 0.0, 0.1582], ["Si", 0.6667, 0.1667, 0.1582], ["Si", 0.8333, 0.5, 0.1582], ["Si", 0.0, 0.8333, 0.1582], ["Si", 0.0, 0.3333, 0.1582], ["C", 1.0, 0.5, 0.1713], ["C", 0.1667, 0.8333, 0.1713], ["C", 0.0, 0.0, 0.1713], ["C", 0.1667, 0.3333, 0.1713], ["C", 0.3333, 0.6667, 0.1713], ["C", 0.3333, 0.1667, 0.1713], ["C", 0.5, 0.5, 0.1713], ["C", 0.6667, 0.8333, 0.1713], ["C", 0.5, 1.0, 0.1713], ["C", 0.6667, 0.3333, 0.1713], ["C", 0.8333, 0.6667, 0.1713], ["C", 0.8333, 0.1667, 0.1713], ["Si", 1.0, 0.5, 0.211], ["Si", 0.1667, 0.8333, 0.211], ["Si", 0.0, 0.0, 0.211], ["Si", 0.1667, 0.3333, 0.211], ["Si", 0.3333, 0.6667, 0.211], ["Si", 0.3333, 0.1667, 0.211], ["Si", 0.5, 0.5, 0.211], ["Si", 0.6667, 0.8333, 0.211], ["Si", 0.5, 1.0, 0.211], ["Si", 0.6667, 0.3333, 0.211], ["Si", 0.8333, 0.6667, 0.211], ["Si", 0.8333, 0.1667, 0.211], ["C", 0.1667, 0.6667, 0.2242], ["C", 0.3333, 0.0, 0.2242], ["C", 0.1667, 0.1667, 0.2242], ["C", 0.3333, 0.5, 0.2242], ["C", 0.5, 0.8333, 0.2242], ["C", 0.5, 0.3333, 0.2242], ["C", 0.6667, 0.6667, 0.2242], ["C", 0.8333, 0.0, 0.2242], ["C", 0.6667, 0.1667, 0.2242], ["C", 0.8333, 0.5, 0.2242], ["C", 0.0, 0.8333, 0.2242], ["C", 0.0, 0.3333, 0.2242], ["H", 0.1667, 0.6667, 0.2466], ["H", 0.3333, 0.0, 0.2466], ["H", 0.1667, 0.1667, 0.2466], ["H", 0.3333, 0.5, 0.2466], ["H", 0.5, 0.8333, 0.2466], ["H", 0.5, 0.3333, 0.2466], ["H", 0.6667, 0.6667, 0.2466], ["H", 0.8333, 0.0, 0.2466], ["H", 0.6667, 0.1667, 0.2466], ["H", 0.8333, 0.5, 0.2466], ["H", 0.0, 0.8333, 0.2466], ["H", 0.0, 0.3333, 0.2466], ["O", 0.1672, 0.338, 0.9651], ["Ho", 0.8387, 0.0058, 0.6388], ["O", 0.4478, 0.2248, 0.9138], ["Y", 0.3377, 0.3461, 0.9344], ["O", 0.3273, 0.1781, 0.6104], ["O", 0.4186, 0.4317, 0.8346], ["O", 0.4438, 0.7313, 0.7215], ["Ho", 0.2304, 0.6061, 0.7038], ["O", 0.5004, 0.0066, 0.6097], ["Y", 0.667, 0.0123, 0.9341], ["O", 0.5478, 0.5379, 0.6656], ["O", 0.4502, 0.0004, 0.7667], ["O", 0.9289, 0.5775, 0.6637], ["O", 0.7152, 0.6697, 0.8296], ["Y", 0.4974, 0.6974, 0.6372], ["O", 0.1806, 0.9816, 0.8077], ["O", 0.4461, 0.2385, 0.7274], ["O", 0.7663, 0.2431, 0.9106], ["Y", 0.5709, 0.1531, 0.8773], ["Y", 0.0317, 0.3788, 0.7585], ["O", 0.5128, 0.5036, 0.9648], ["O", 0.9673, 0.9495, 0.6687], ["O", 0.1387, 0.8959, 0.91], ["Ho", 0.3331, 0.3548, 0.6376], ["O", 0.8395, 0.1871, 0.6654], ["O", 0.0181, 0.6987, 0.8455], ["Ho", 0.0107, 0.0112, 0.9014], ["O", 0.1764, 0.3402, 0.6094], ["O", 0.7742, 0.6692, 0.712], ["Y", 0.0208, 0.6818, 0.9368], ["O", 0.9921, 0.4994, 0.6081], ["O", 0.9692, 0.528, 0.7802], ["O", 0.9451, 0.8469, 0.7726], ["O", 0.0756, 0.9981, 0.859], ["O", 0.8221, 0.9923, 0.7224], ["O", 0.0657, 0.372, 0.712], ["Y", 0.1234, 0.6059, 0.8147], ["Y", 0.6622, 0.7985, 0.7035], ["Ho", 0.8382, 0.9877, 0.7689], ["O", 0.2124, 0.8723, 0.668], ["O", 0.6689, 0.3342, 0.9666], ["Y", 0.9995, 0.7752, 0.6917], ["O", 0.3284, 0.6666, 0.9636], ["Ho", 0.1967, 0.06, 0.7644], ["O", 0.6774, 0.3903, 0.8714], ["O", 0.0486, 0.5354, 0.9079], ["O", 0.7604, 0.3852, 0.7267], ["Ho", 0.9138, 0.5041, 0.8729], ["Y", 0.4226, 0.7794, 0.7647], ["O", 0.6376, 0.8721, 0.6639], ["Y", 0.6027, 0.4366, 0.7041], ["Y", 0.8796, 0.6249, 0.7534], ["O", 0.6686, 0.8466, 0.9656], ["Ho", 0.9445, 0.8528, 0.8219], ["O", 0.3736, 0.1019, 0.853], ["O", 0.6321, 0.1128, 0.8352], ["O", 0.64, 0.3149, 0.6699], ["O", 0.9177, 0.0446, 0.8135], ["Y", 0.1461, 0.6584, 0.6345], ["O", 0.5181, 0.5236, 0.9084], ["O", 0.999, 0.0061, 0.608], ["Ho", 0.1535, 0.9933, 0.6355], ["O", 0.8238, 0.2031, 0.7763], ["Y", 0.3365, 0.075, 0.6953], ["O", 0.4041, 0.2213, 0.7914], ["Y", 0.0052, 0.3452, 0.9344], ["O", 0.0634, 0.6512, 0.7201], ["O", 0.6728, 0.8401, 0.6083], ["O", 0.8395, 0.6813, 0.608], ["O", 0.8428, 0.6813, 0.9654], ["O", 0.1184, 0.2355, 0.9121], ["Ho", 0.2638, 0.1951, 0.8319], ["O", 0.994, 0.4108, 0.8399], ["O", 0.6134, 0.7837, 0.7776], ["O", 0.3223, 0.1724, 0.9655], ["O", 0.8206, 0.1578, 0.6081], ["O", 0.0765, 0.1744, 0.7539], ["Y", 0.5933, 0.2581, 0.7615], ["O", 0.8423, 0.1679, 0.9644], ["Y", 0.5905, 0.53, 0.8656], ["Y", 0.7224, 0.5213, 0.6374], ["O", 0.3303, 0.6773, 0.6076], ["O", 0.509, 0.0101, 0.9657], ["O", 0.2581, 0.1858, 0.67], ["O", 0.6685, 0.3416, 0.6086], ["O", 0.783, 0.9071, 0.9125], ["Y", 0.6613, 0.1719, 0.6352], ["O", 0.3101, 0.8082, 0.8288], ["O", 0.6532, 0.4917, 0.7673], ["O", 0.992, 0.5002, 0.9653], ["O", 0.2446, 0.5628, 0.7774], ["O", 0.51, 0.5132, 0.6095], ["Y", 0.6824, 0.6942, 0.9358], ["O", 0.4759, 0.9706, 0.9058], ["O", 0.2774, 0.5912, 0.6615], ["O", 0.8233, 0.6142, 0.9098], ["Ho", 0.4222, 0.0227, 0.8124], ["Y", 0.8721, 0.3733, 0.6892], ["Ho", 0.2044, 0.8816, 0.8661], ["O", 0.1714, 0.8494, 0.9664], ["Ho", 0.8476, 0.1994, 0.8216], ["O", 0.1421, 0.9901, 0.7187], ["Y", 0.3465, 0.0138, 0.9372], ["Ho", 0.6698, 0.3845, 0.9248], ["O", 0.164, 0.8364, 0.6079], ["Y", 0.5554, 0.5658, 0.7976], ["Ho", 0.034, 0.1292, 0.7057]]}, "structure_after_r2scan": {"lattice_angstrom": [[9.228, 5.328, 0.0], [-9.228, 5.328, 0.0], [0.0, 0.0, 47.74]], "sites_fractional": [["Si", 0.9948, 0.4962, 0.5741], ["Si", 0.1639, 0.8308, 0.5733], ["Si", 0.9979, 0.0, 0.5736], ["Si", 0.1655, 0.3335, 0.5754], ["Si", 0.3312, 0.6675, 0.5733], ["Si", 0.3299, 0.1655, 0.575], ["Si", 0.5002, 0.5012, 0.5742], ["Si", 0.6658, 0.8332, 0.5738], ["Si", 0.4971, 0.9982, 0.5754], ["Si", 0.666, 0.3339, 0.5734], ["Si", 0.8339, 0.6693, 0.5743], ["Si", 0.8317, 0.1638, 0.574], ["C", 0.1634, 0.6644, 0.5607], ["C", 0.3318, 1.0, 0.5617], ["C", 0.1655, 0.167, 0.5614], ["C", 0.3328, 0.5002, 0.5615], ["C", 0.4991, 0.8339, 0.5611], ["C", 0.4974, 0.3324, 0.5618], ["C", 0.6657, 0.6665, 0.5611], ["C", 0.8318, 0.9986, 0.5606], ["C", 0.6649, 0.1659, 0.5614], ["C", 0.8312, 0.5006, 0.5608], ["C", 0.9994, 0.8342, 0.5607], ["C", 0.9987, 0.3313, 0.5615], ["Si", 0.1659, 0.666, 0.5213], ["Si", 0.3332, 0.0002, 0.5217], ["Si", 0.1665, 0.1667, 0.5216], ["Si", 0.3332, 0.4999, 0.5216], ["Si", 0.5, 0.8337, 0.5215], ["Si", 0.4992, 0.333, 0.5216], ["Si", 0.6663, 0.6664, 0.5214], ["Si", 0.8331, 0.9997, 0.5212], ["Si", 0.6663, 0.1663, 0.5216], ["Si", 0.833, 0.5002, 0.5214], ["Si", 0.9997, 0.8334, 0.5213], ["Si", 0.9999, 0.3328, 0.5217], ["C", 0.1667, 0.5, 0.5082], ["C", 0.3333, 0.8333, 0.5082], ["C", 0.1667, 1.0, 0.5082], ["C", 0.3333, 0.3333, 0.5082], ["C", 0.5, 0.6667, 0.5082], ["C", 0.5, 0.1667, 0.5082], ["C", 0.6667, 0.5, 0.5082], ["C", 0.8333, 0.8333, 0.5082], ["C", 0.6667, 1.0, 0.5082], ["C", 0.8333, 0.3333, 0.5082], ["C", 0.0, 0.6667, 0.5082], ["C", 0.0, 0.1667, 0.5082], ["Si", 0.1667, 0.5, 0.4685], ["Si", 0.3333, 0.8333, 0.4685], ["Si", 0.1667, 1.0, 0.4685], ["Si", 0.3333, 0.3333, 0.4685], ["Si", 0.5, 0.6667, 0.4685], ["Si", 0.5, 0.1667, 0.4685], ["Si", 0.6667, 0.5, 0.4685], ["Si", 0.8333, 0.8333, 0.4685], ["Si", 0.6667, 1.0, 0.4685], ["Si", 0.8333, 0.3333, 0.4685], ["Si", 0.0, 0.6667, 0.4685], ["Si", 0.0, 0.1667, 0.4685], ["C", 0.1667, 0.6667, 0.4553], ["C", 0.3333, 0.0, 0.4553], ["C", 0.1667, 0.1667, 0.4553], ["C", 0.3333, 0.5, 0.4553], ["C", 0.5, 0.8333, 0.4553], ["C", 0.5, 0.3333, 0.4553], ["C", 0.6667, 0.6667, 0.4553], ["C", 0.8333, 0.0, 0.4553], ["C", 0.6667, 0.1667, 0.4553], ["C", 0.8333, 0.5, 0.4553], ["C", 0.0, 0.8333, 0.4553], ["C", 0.0, 0.3333, 0.4553], ["Si", 0.1667, 0.6667, 0.4158], ["Si", 0.3333, 0.0, 0.4158], ["Si", 0.1667, 0.1667, 0.4158], ["Si", 0.3333, 0.5, 0.4158], ["Si", 0.5, 0.8333, 0.4158], ["Si", 0.5, 0.3333, 0.4158], ["Si", 0.6667, 0.6667, 0.4158], ["Si", 0.8333, 0.0, 0.4158], ["Si", 0.6667, 0.1667, 0.4158], ["Si", 0.8333, 0.5, 0.4158], ["Si", 0.0, 0.8333, 0.4158], ["Si", 0.0, 0.3333, 0.4158], ["C", 1.0, 0.5, 0.4027], ["C", 0.1667, 0.8333, 0.4027], ["C", 0.0, 0.0, 0.4027], ["C", 0.1667, 0.3333, 0.4027], ["C", 0.3333, 0.6667, 0.4027], ["C", 0.3333, 0.1667, 0.4027], ["C", 0.5, 0.5, 0.4027], ["C", 0.6667, 0.8333, 0.4027], ["C", 0.5, 1.0, 0.4027], ["C", 0.6667, 0.3333, 0.4027], ["C", 0.8333, 0.6667, 0.4027], ["C", 0.8333, 0.1667, 0.4027], ["Si", 1.0, 0.5, 0.3631], ["Si", 0.1667, 0.8333, 0.3631], ["Si", 0.0, 0.0, 0.3631], ["Si", 0.1667, 0.3333, 0.3631], ["Si", 0.3333, 0.6667, 0.3631], ["Si", 0.3333, 0.1667, 0.3631], ["Si", 0.5, 0.5, 0.3631], ["Si", 0.6667, 0.8333, 0.3631], ["Si", 0.5, 1.0, 0.3631], ["Si", 0.6667, 0.3333, 0.3631], ["Si", 0.8333, 0.6667, 0.3631], ["Si", 0.8333, 0.1667, 0.3631], ["C", 0.1667, 0.6667, 0.3499], ["C", 0.3333, 0.0, 0.3499], ["C", 0.1667, 0.1667, 0.3499], ["C", 0.3333, 0.5, 0.3499], ["C", 0.5, 0.8333, 0.3499], ["C", 0.5, 0.3333, 0.3499], ["C", 0.6667, 0.6667, 0.3499], ["C", 0.8333, 0.0, 0.3499], ["C", 0.6667, 0.1667, 0.3499], ["C", 0.8333, 0.5, 0.3499], ["C", 0.0, 0.8333, 0.3499], ["C", 0.0, 0.3333, 0.3499], ["H", 0.1667, 0.6667, 0.3274], ["H", 0.3333, 0.0, 0.3274], ["H", 0.1667, 0.1667, 0.3274], ["H", 0.3333, 0.5, 0.3274], ["H", 0.5, 0.8333, 0.3274], ["H", 0.5, 0.3333, 0.3274], ["H", 0.6667, 0.6667, 0.3274], ["H", 0.8333, 0.0, 0.3274], ["H", 0.6667, 0.1667, 0.3274], ["H", 0.8333, 0.5, 0.3274], ["H", 0.0, 0.8333, 0.3274], ["H", 0.0, 0.3333, 0.3274], ["Si", 0.9997, 0.4985, 0.9997], ["Si", 0.1703, 0.8337, 0.0001], ["Si", 0.0007, 0.0, 0.0074], ["Si", 0.17, 0.3378, 0.9992], ["Si", 0.3324, 0.6679, 0.9964], ["Si", 0.3349, 0.165, 0.9995], ["Si", 0.5003, 0.4988, 0.9991], ["Si", 0.6633, 0.8297, 0.9996], ["Si", 0.5055, 0.0006, 0.9999], ["Si", 0.6673, 0.3329, 0.9996], ["Si", 0.8341, 0.6658, 0.9996], ["Si", 0.8365, 0.1684, 0.9989], ["C", 0.1658, 0.6658, 0.0127], ["C", 0.3366, 0.0003, 0.0128], ["C", 0.1684, 0.1681, 0.0128], ["C", 0.3354, 0.5018, 0.0123], ["C", 0.5002, 0.8325, 0.0128], ["C", 0.4995, 0.332, 0.0128], ["C", 0.6677, 0.6659, 0.0126], ["C", 0.8324, 0.9991, 0.0127], ["C", 0.6707, 0.1677, 0.0129], ["C", 0.834, 0.5004, 0.013], ["C", 0.0014, 0.833, 0.0133], ["C", 0.0018, 0.3329, 0.0127], ["Si", 0.1671, 0.6663, 0.0521], ["Si", 0.3347, 1.0, 0.0524], ["Si", 0.1677, 0.1678, 0.0533], ["Si", 0.3337, 0.5011, 0.0518], ["Si", 0.4992, 0.8322, 0.0521], ["Si", 0.4999, 0.3329, 0.0523], ["Si", 0.6659, 0.6657, 0.0523], ["Si", 0.8322, 0.9998, 0.0533], ["Si", 0.6677, 0.1672, 0.0524], ["Si", 0.8331, 0.4999, 0.0524], ["Si", 1.0, 0.8323, 0.0535], ["Si", 0.0003, 0.3338, 0.0523], ["C", 0.1667, 0.5, 0.0658], ["C", 0.3333, 0.8333, 0.0658], ["C", 0.1667, 1.0, 0.0658], ["C", 0.3333, 0.3333, 0.0658], ["C", 0.5, 0.6667, 0.0658], ["C", 0.5, 0.1667, 0.0658], ["C", 0.6667, 0.5, 0.0658], ["C", 0.8333, 0.8333, 0.0658], ["C", 0.6667, 1.0, 0.0658], ["C", 0.8333, 0.3333, 0.0658], ["C", 0.0, 0.6667, 0.0658], ["C", 0.0, 0.1667, 0.0658], ["Si", 0.1667, 0.5, 0.1055], ["Si", 0.3333, 0.8333, 0.1055], ["Si", 0.1667, 1.0, 0.1055], ["Si", 0.3333, 0.3333, 0.1055], ["Si", 0.5, 0.6667, 0.1055], ["Si", 0.5, 0.1667, 0.1055], ["Si", 0.6667, 0.5, 0.1055], ["Si", 0.8333, 0.8333, 0.1055], ["Si", 0.6667, 1.0, 0.1055], ["Si", 0.8333, 0.3333, 0.1055], ["Si", 0.0, 0.6667, 0.1055], ["Si", 0.0, 0.1667, 0.1055], ["C", 0.1667, 0.6667, 0.1187], ["C", 0.3333, 0.0, 0.1187], ["C", 0.1667, 0.1667, 0.1187], ["C", 0.3333, 0.5, 0.1187], ["C", 0.5, 0.8333, 0.1187], ["C", 0.5, 0.3333, 0.1187], ["C", 0.6667, 0.6667, 0.1187], ["C", 0.8333, 0.0, 0.1187], ["C", 0.6667, 0.1667, 0.1187], ["C", 0.8333, 0.5, 0.1187], ["C", 0.0, 0.8333, 0.1187], ["C", 0.0, 0.3333, 0.1187], ["Si", 0.1667, 0.6667, 0.1582], ["Si", 0.3333, 0.0, 0.1582], ["Si", 0.1667, 0.1667, 0.1582], ["Si", 0.3333, 0.5, 0.1582], ["Si", 0.5, 0.8333, 0.1582], ["Si", 0.5, 0.3333, 0.1582], ["Si", 0.6667, 0.6667, 0.1582], ["Si", 0.8333, 0.0, 0.1582], ["Si", 0.6667, 0.1667, 0.1582], ["Si", 0.8333, 0.5, 0.1582], ["Si", 0.0, 0.8333, 0.1582], ["Si", 0.0, 0.3333, 0.1582], ["C", 1.0, 0.5, 0.1713], ["C", 0.1667, 0.8333, 0.1713], ["C", 0.0, 0.0, 0.1713], ["C", 0.1667, 0.3333, 0.1713], ["C", 0.3333, 0.6667, 0.1713], ["C", 0.3333, 0.1667, 0.1713], ["C", 0.5, 0.5, 0.1713], ["C", 0.6667, 0.8333, 0.1713], ["C", 0.5, 1.0, 0.1713], ["C", 0.6667, 0.3333, 0.1713], ["C", 0.8333, 0.6667, 0.1713], ["C", 0.8333, 0.1667, 0.1713], ["Si", 1.0, 0.5, 0.211], ["Si", 0.1667, 0.8333, 0.211], ["Si", 0.0, 0.0, 0.211], ["Si", 0.1667, 0.3333, 0.211], ["Si", 0.3333, 0.6667, 0.211], ["Si", 0.3333, 0.1667, 0.211], ["Si", 0.5, 0.5, 0.211], ["Si", 0.6667, 0.8333, 0.211], ["Si", 0.5, 1.0, 0.211], ["Si", 0.6667, 0.3333, 0.211], ["Si", 0.8333, 0.6667, 0.211], ["Si", 0.8333, 0.1667, 0.211], ["C", 0.1667, 0.6667, 0.2242], ["C", 0.3333, 0.0, 0.2242], ["C", 0.1667, 0.1667, 0.2242], ["C", 0.3333, 0.5, 0.2242], ["C", 0.5, 0.8333, 0.2242], ["C", 0.5, 0.3333, 0.2242], ["C", 0.6667, 0.6667, 0.2242], ["C", 0.8333, 0.0, 0.2242], ["C", 0.6667, 0.1667, 0.2242], ["C", 0.8333, 0.5, 0.2242], ["C", 0.0, 0.8333, 0.2242], ["C", 0.0, 0.3333, 0.2242], ["H", 0.1667, 0.6667, 0.2466], ["H", 0.3333, 0.0, 0.2466], ["H", 0.1667, 0.1667, 0.2466], ["H", 0.3333, 0.5, 0.2466], ["H", 0.5, 0.8333, 0.2466], ["H", 0.5, 0.3333, 0.2466], ["H", 0.6667, 0.6667, 0.2466], ["H", 0.8333, 0.0, 0.2466], ["H", 0.6667, 0.1667, 0.2466], ["H", 0.8333, 0.5, 0.2466], ["H", 0.0, 0.8333, 0.2466], ["H", 0.0, 0.3333, 0.2466], ["O", 0.1721, 0.3329, 0.965], ["Ho", 0.8315, 0.9894, 0.6388], ["O", 0.4455, 0.1989, 0.9126], ["Y", 0.3381, 0.3268, 0.9352], ["O", 0.3204, 0.1661, 0.6104], ["O", 0.4128, 0.3874, 0.8341], ["O", 0.4347, 0.6866, 0.7218], ["Ho", 0.2236, 0.565, 0.7037], ["O", 0.4982, 0.0009, 0.6097], ["Y", 0.6723, 0.9973, 0.935], ["O", 0.5464, 0.522, 0.6668], ["O", 0.4427, 0.9572, 0.767], ["O", 0.9236, 0.5552, 0.6636], ["O", 0.7066, 0.6382, 0.8297], ["Y", 0.4924, 0.6822, 0.6366], ["O", 0.1718, 0.9336, 0.8085], ["O", 0.4409, 0.2066, 0.7263], ["O", 0.7722, 0.2342, 0.9088], ["Y", 0.5651, 0.1253, 0.8769], ["Y", 0.0377, 0.3357, 0.7602], ["O", 0.5071, 0.4979, 0.9648], ["O", 0.9602, 0.9266, 0.6685], ["O", 0.1409, 0.874, 0.9092], ["Ho", 0.3282, 0.3382, 0.6369], ["O", 0.8318, 0.1664, 0.6655], ["O", 0.0098, 0.6586, 0.8459], ["Ho", 0.0158, 0.9897, 0.9017], ["O", 0.1767, 0.3359, 0.6096], ["O", 0.77, 0.6353, 0.7125], ["Y", 0.0217, 0.6637, 0.937], ["O", 0.9867, 0.493, 0.608], ["O", 0.977, 0.4944, 0.7789], ["O", 0.9419, 0.8086, 0.7727], ["O", 0.0705, 0.963, 0.8589], ["O", 0.8176, 0.9531, 0.723], ["O", 0.0623, 0.3341, 0.7132], ["Y", 0.1147, 0.5641, 0.8158], ["Y", 0.6543, 0.762, 0.7028], ["Ho", 0.8329, 0.9473, 0.7692], ["O", 0.2027, 0.8517, 0.6667], ["O", 0.667, 0.333, 0.9661], ["Y", 0.9945, 0.748, 0.6917], ["O", 0.3261, 0.6732, 0.9634], ["Ho", 0.1796, 0.0089, 0.7649], ["O", 0.6727, 0.3614, 0.87], ["O", 0.0569, 0.5203, 0.9076], ["O", 0.7513, 0.3547, 0.7271], ["Ho", 0.9075, 0.4653, 0.8743], ["Y", 0.4161, 0.7369, 0.7649], ["O", 0.6352, 0.8485, 0.6646], ["Y", 0.5947, 0.4069, 0.7032], ["Y", 0.8712, 0.5792, 0.7533], ["O", 0.6691, 0.8341, 0.9654], ["Ho", 0.9382, 0.8139, 0.8225], ["O", 0.3649, 0.0599, 0.8523], ["O", 0.6233, 0.0744, 0.8345], ["O", 0.642, 0.299, 0.6696], ["O", 0.9145, 0.0042, 0.8136], ["Y", 0.1443, 0.6463, 0.6344], ["O", 0.525, 0.4962, 0.9089], ["O", 0.9955, 0.9993, 0.6083], ["Ho", 0.1457, 0.9785, 0.6349], ["O", 0.8299, 0.1629, 0.7777], ["Y", 0.3285, 0.0472, 0.6938], ["O", 0.3857, 0.1708, 0.7905], ["Y", 0.0098, 0.3316, 0.935], ["O", 0.0585, 0.6146, 0.718], ["O", 0.6668, 0.8323, 0.6084], ["O", 0.835, 0.6751, 0.6084], ["O", 0.8466, 0.6761, 0.9652], ["O", 0.1179, 0.2117, 0.9128], ["Ho", 0.2566, 0.1514, 0.831], ["O", 0.9796, 0.3673, 0.84], ["O", 0.6102, 0.7479, 0.7769], ["O", 0.3241, 0.1598, 0.9652], ["O", 0.8225, 0.1485, 0.6082], ["O", 0.0713, 0.1314, 0.7545], ["Y", 0.5755, 0.2187, 0.7612], ["O", 0.8431, 0.1606, 0.9645], ["Y", 0.5832, 0.4969, 0.8656], ["Y", 0.7236, 0.512, 0.6373], ["O", 0.3288, 0.6723, 0.6077], ["O", 0.5166, 0.0074, 0.9657], ["O", 0.2541, 0.1647, 0.6697], ["O", 0.6656, 0.3357, 0.6084], ["O", 0.7923, 0.8915, 0.9131], ["Y", 0.6643, 0.1658, 0.6339], ["O", 0.3024, 0.7662, 0.8288], ["O", 0.6493, 0.4504, 0.7704], ["O", 0.9918, 0.487, 0.9653], ["O", 0.2487, 0.5186, 0.7797], ["O", 0.5044, 0.5026, 0.6098], ["Y", 0.6833, 0.6763, 0.9365], ["O", 0.4837, 0.952, 0.9069], ["O", 0.2712, 0.5694, 0.6614], ["O", 0.8247, 0.5851, 0.9094], ["Ho", 0.4127, 0.9779, 0.8125], ["Y", 0.8702, 0.3527, 0.6897], ["Ho", 0.1933, 0.8436, 0.8662], ["O", 0.1652, 0.8411, 0.9662], ["Ho", 0.8394, 0.1544, 0.8225], ["O", 0.1364, 0.9577, 0.7184], ["Y", 0.3478, 0.9935, 0.9376], ["Ho", 0.6658, 0.3618, 0.9238], ["O", 0.16, 0.8262, 0.6078], ["Y", 0.5463, 0.5294, 0.7982], ["Ho", 0.0268, 0.0933, 0.7063]]}, "definitions": "The barrier for holes is the channel's valence edge less the insulator's, and that for electrons is the insulator's conduction edge less the channel's. By our own rule, the glass's valence edge passes over one filled level for every 20 anions, which in oxides usually puts it 0.2 to 0.7 eV under the highest, and with nitrogen can put it further. Its conduction edge passes over up to as many empty levels that are spread over fewer than ten atoms.", "run_times": ["r²SCAN and HSE06 on the channel's crystal in our DFT code (8 atoms): 8 s on 16 vCPUs (Intel Xeon).", "melt, quench and vibrations of the glass with PET-MAD, 6 runs (100 atoms): 1,568 to 2,231 s each on 4 vCPUs (AMD EPYC).", "r²SCAN relaxation of the glass in our DFT code, 6 runs (100 atoms): 233 to 641 s each on 16 vCPUs (Intel Xeon).", "levels of the glass in our DFT code, once with HSE06 and twice with dielectric-dependent PBE0, 6 runs (100 atoms): 333 to 576 s each on 16 vCPUs (Intel Xeon).", "melt and quench of the insulator on the channel with PET-MAD, 10 runs (275 atoms): 631 to 1,515 s each on 16 vCPUs (AMD EPYC, Intel Xeon).", "r²SCAN relaxation of the stack in our DFT code, 10 runs (371 atoms): 283 to 717 s each on 16 vCPUs (Intel Xeon)."]}